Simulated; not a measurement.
{"formula": "BaAg2Bi2", "space_group": "P4/nmm", "property": "orbital make-up of the electronic states", "method": {"name": "r²SCAN+rVV10, with Löwdin's projections of the states", "program": "our DFT code", "known_error": "In our tests on 61 crystals, our DFT code and VASP agreed within 0.05 eV on a centre and 1 point on a share nine times in ten, but another choice of orbitals often changes a share by 10 to 60% of itself, and typically moves a centre by 0.1 eV, or by 0.3 for an early metal's d and 0.7 for a metal's p."}, "notes": ["Our DFT code projects the states on free atoms' orbitals, made orthogonal by Löwdin's method, and our own script averages over energy, so counts and shares are approximate.", "A shell's centre is the mean energy of the middle 80% of its filled states, over all its element's atoms, and its marks are the means around their 10% and 90% points. Its count includes its share of the bonds, so a formally empty shell has one too.", "Energies are from the Fermi level, and states are counted down to −12 eV, or −17 for Ba 5p, Bi 6s and Bi 6p. A shell may have gaps between its marks, so its centre is a mean and needn't be a level. Weight in a distant band can pull a mark far out, and the centre too.", "Densities of states are of both spins, and are converged to about 5%, except beside narrow peaks and in dips. Those at the Fermi level are averaged over about 0.1 eV, so beside a steep edge they take in its tail.", "The rest of the states lies in shells that aren't named, such as most elements' outer s, or in no orbital, as between the atoms. Most metals' empty p shells aren't projected on, so their neighbours' counts and shares take in part of that weight.", "The empty d shell of Ba is projected on for the shares, and not for the counts.", "The d shell of Ba is wide enough to take in part of the neighbours' states, so its weight at the Fermi level can be too high.", "These states are calculated without spin–orbit coupling, which would split Ba 5p and Bi 6p."], "caution": "The crystal's structure or ground state is in some doubt; see the notes after the results.", "values": {"filled_shells": {"Ba 5p": {"electrons_per_atom": 6.0, "centre_eV": -13.96, "lower_mark_eV": -14.1, "upper_mark_eV": -13.7}, "Ag 4d": {"electrons_per_atom": 9.9, "centre_eV": -4.81, "lower_mark_eV": -5.4, "upper_mark_eV": -3.9}, "Bi 6s": {"electrons_per_atom": 1.9, "centre_eV": -10.95, "lower_mark_eV": -12.1, "upper_mark_eV": -6.4}, "Bi 6p": {"electrons_per_atom": 4.0, "centre_eV": -2.48, "lower_mark_eV": -5.4, "upper_mark_eV": -0.5}}, "states_at_the_fermi_level_per_eV_per_atom": 0.31, "mean_states_per_eV_per_atom_in_ranges_from_the_fermi_level": {"−1.5 to 0 eV": 0.51, "−0.3 to 0 eV": 0.4, "0 to 0.3 eV": 0.26, "0 to 1.5 eV": 0.17}, "shares_at_the_fermi_level_percent": {"Bi 6p": 66, "Ba 5d": 16, "Ag 4d": 10, "Bi 6s": 3, "the rest": 6}, "states_at_the_fermi_level_per_eV_per_atom_of_its_element": {"Ba 5d": 0.24, "Ag 4d": 0.077, "Bi 6s": 0.021, "Bi 6p": 0.51}}, "structure": {"origin_choice": 2, "cell": {"a": 4.889, "c": 12.046}, "sites": [["Ba", "2c", 0.25, 0.25, 0.2379], ["Ag", "2a", 0.75, 0.25, 0], ["Ag", "2c", 0.25, 0.25, 0.6375], ["Bi", "2b", 0.75, 0.25, 0.5], ["Bi", "2c", 0.25, 0.25, 0.8685]], "relaxed_in": "r²SCAN+rVV10", "starting_structure": "a calculated one from the Open Quantum Materials Database"}, "ground_state": {"method": "r²SCAN+rVV10", "program": "our DFT code", "energy_above_hull_meV_per_atom": 18, "magnetic_order": "none"}, "notes_on_the_results": {"notes": ["Within 1.5 eV of the Fermi level the density of states, per eV and atom and averaged over about 0.1 eV, is highest (0.74) at the lower end of that range. Within 1.5 eV of the Fermi level it is lowest (0.11) at +0.75 eV.", "The remaining notes are on the crystal's structure and ground state.", "Learned potentials relaxed some other structures of this formula and put them higher, and DFT didn't calculate them, so one may still be lower."]}, "run_times": {"this_property": ["Our DFT code, r²SCAN+rVV10 single point with density of states, 2 runs (10 atoms, 147 k-points, 1,176-point k-mesh for the density of states): 27 to 30 s each on 16 vCPUs.", "Of these, the runs added for the analysis of the shells (methods run: r²SCAN+rVV10) used 8.0 vCPU-minutes.", "Of these, the runs added for the analysis of the Fermi level (methods run: r²SCAN+rVV10) used 7.2 vCPU-minutes.", "A calculation may also rest on runs that weren't added for it."]}}